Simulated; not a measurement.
{"series": "Permittivity and gap: rutile TiO₂ with 1 Nd for Ti in 8 formula units, made neutral, in the lowest arrangement found, stress-free", "what_changes": "what makes it neutral", "about": "These values are gathered from the members' own records, and the series may have further members that aren't given here. A pair of members is compared in the methods that have both. The methods disagree on it if two put it in opposite orders, each by more than any stated margin, and it's otherwise too close to tell if one is within that margin. Signs are counted likewise. A percentage is null where the mean size is within the margin. Agreement between methods doesn't show that they're right.", "quantities": [{"quantity": "1000 over the mean static permittivity", "methods_and_checks": ["DFT in VASP at 0 K, in small ordered cells, from structures that the learned potential PET-MAD proposed. Each functional has its own relaxations. A ferroelectric cell's permittivity is that of one frozen domain. So a dopant or strain that makes it more polar can lower it here, and yet raise it at room temperature, by bringing the Curie point nearer. No such permittivity has a check against measurements. Of the checks against measurements that bear on such cells, r²SCAN+rVV10 passed 1 and missed 3, as the members' records say. It missed the check of changes with doping and alloying. A doped cell is one arrangement in one shape of cell, either of which can decide the sign of a change. Undoped rutile TiO₂ is much too soft here. Its permittivity in r²SCAN+rVV10 is about 270 along a and 440 along c, against a measured 90 and 167 at room temperature, and 115 and 251 at 4 K (Samara and Peercy). So it probably turns polar too readily with strain or dopants. In PBEsol even the stress-free crystal distorts, by its vibration at (½, ½, ¼), which the real one doesn't."], "members": [{"member": "1 F for O", "note": "By formal charges, its ions' shifts give a polarisation in µC/cm² of 5.9 in r²SCAN+rVV10, 5.7 in PBEsol and 6 in the LDA. Its own record lists a doubt.", "r²SCAN+rVV10": 25.6, "PBEsol": 26.1, "LDA": 28.9}, {"member": "1 Ta for Ti", "note": "As the cell repeats, its added Nd and Ta atoms form endless rows of sites under 4.7 Å apart. By formal charges, its ions' shifts give a polarisation in µC/cm² of 11.5 in r²SCAN+rVV10, 20.4 in PBEsol and 11.9 in the LDA. The rutile cell ends in another form in PBEsol than in r²SCAN+rVV10 and the LDA, so their values are for different structures, in which some distances differ by about 0.6 Å or more, even at one volume. Its own record lists a doubt.", "r²SCAN+rVV10": 14.1, "PBEsol": 26.9, "LDA": 9.6}, {"member": "1 interstitial H", "note": "By formal charges, its ions' shifts give a polarisation in µC/cm² of 23.1 in r²SCAN+rVV10, 24.5 in PBEsol and 21.9 in the LDA. Its own record lists a doubt.", "r²SCAN+rVV10": 21.2, "PBEsol": 22.2, "LDA": 20.3}], "agreement": {"margin": 0.4, "all methods": {"on_each_member's_sign": {"agree": 3, "disagree": 0}, "on_each_pair's_order": {"agree": 1, "disagree": 2}}, "PBEsol against r²SCAN+rVV10": {"on_each_member's_sign": {"agree": 3, "disagree": 0}, "on_each_pair's_order": {"agree": 1, "disagree": 2}, "mean_difference": 4.77, "mean_absolute_difference_as_percent_of_the_mean_size": 23.5, "mean_absolute_difference_in_changes_between_members_as_percent_of_their_mean_size": 107.0}, "LDA against r²SCAN+rVV10": {"on_each_member's_sign": {"agree": 3, "disagree": 0}, "on_each_pair's_order": {"agree": 3, "disagree": 0}, "mean_difference": -0.7, "mean_absolute_difference_as_percent_of_the_mean_size": 14.3, "mean_absolute_difference_in_changes_between_members_as_percent_of_their_mean_size": 67.8}}}, {"quantity": "the permittivity between fields of ±1 MV/cm along the most polarisable axis", "methods_and_checks": ["DFT in VASP at 0 K, in small ordered cells, from structures that the learned potential PET-MAD proposed. Each functional has its own relaxations. Of the checks against measurements that bear on such cells, r²SCAN+rVV10 passed none and missed 1, as the members' records say. A doped cell is one arrangement in one shape of cell, either of which can decide the sign of a change."], "members": [{"member": "1 F for O", "note": "Its own record lists a doubt.", "r²SCAN+rVV10": 51.4, "PBEsol": 47.4, "LDA": 43.9}, {"member": "1 Ta for Ti", "note": "As the cell repeats, its added Nd and Ta atoms form endless rows of sites under 4.7 Å apart. The rutile cell ends in another form in PBEsol than in r²SCAN+rVV10 and the LDA, so their values are for different structures, in which some distances differ by about 0.6 Å or more, even at one volume. Its own record lists a doubt.", "r²SCAN+rVV10": 89.1, "PBEsol": 49.2, "LDA": 111.0}, {"member": "1 interstitial H", "note": "Its own record lists a doubt.", "r²SCAN+rVV10": 56.1, "PBEsol": 55.9, "LDA": 59.6}], "agreement": {"margin": 1.7, "all methods": {"on_each_member's_sign": {"agree": 3, "disagree": 0}, "on_each_pair's_order": {"agree": 2, "disagree": 1}}, "PBEsol against r²SCAN+rVV10": {"on_each_member's_sign": {"agree": 3, "disagree": 0}, "on_each_pair's_order": {"agree": 2, "disagree": 1}, "mean_difference": -14.7, "mean_absolute_difference_as_percent_of_the_mean_size": 22.4, "mean_absolute_difference_in_changes_between_members_as_percent_of_their_mean_size": 105.3}, "LDA against r²SCAN+rVV10": {"on_each_member's_sign": {"agree": 3, "disagree": 0}, "on_each_pair's_order": {"agree": 3, "disagree": 0}, "mean_difference": 5.97, "mean_absolute_difference_as_percent_of_the_mean_size": 16.7, "mean_absolute_difference_in_changes_between_members_as_percent_of_their_mean_size": 78.0}}}, {"quantity": "the gap, in eV", "methods_and_checks": ["DFT in VASP at 0 K, in small ordered cells, from structures that the learned potential PET-MAD proposed. Each functional has its own relaxations, but for the hybrids and any G₀W₀, which are on the r²SCAN+rVV10 structures. Of the checks against measurements that bear on such cells, HSE06 passed 1 and missed none, as the members' records say. A doped cell is one arrangement in one shape of cell, either of which can decide the sign of a change."], "members": [{"member": "1 F for O", "note": "Its own record lists a doubt.", "r²SCAN+rVV10": 3.0, "PBEsol": 2.67, "LDA": 2.63, "HSE06": 4.22, "dielectric-dependent hybrid": 4.21}, {"member": "1 Ta for Ti", "note": "As the cell repeats, its added Nd and Ta atoms form endless rows of sites under 4.7 Å apart. The rutile cell ends in another form in PBEsol than in r²SCAN+rVV10 and the LDA, so their values are for different structures, in which some distances differ by about 0.6 Å or more, even at one volume. Its own record lists a doubt.", "r²SCAN+rVV10": 2.51, "PBEsol": 2.56, "LDA": 2.04, "HSE06": 3.7, "dielectric-dependent hybrid": 3.57}, {"member": "1 interstitial H", "note": "Its own record lists a doubt.", "r²SCAN+rVV10": 2.78, "PBEsol": 2.51, "LDA": 2.31, "HSE06": 3.98, "dielectric-dependent hybrid": 3.89}], "agreement": {"margin": 0.02, "all methods": {"on_each_member's_sign": {"agree": 3, "disagree": 0}, "on_each_pair's_order": {"agree": 2, "disagree": 1}}, "PBEsol against r²SCAN+rVV10": {"on_each_member's_sign": {"agree": 3, "disagree": 0}, "on_each_pair's_order": {"agree": 2, "disagree": 1}, "mean_difference": -0.183, "mean_absolute_difference_as_percent_of_the_mean_size": 7.8, "mean_absolute_difference_in_changes_between_members_as_percent_of_their_mean_size": 77.6}, "LDA against r²SCAN+rVV10": {"on_each_member's_sign": {"agree": 3, "disagree": 0}, "on_each_pair's_order": {"agree": 3, "disagree": 0}, "mean_difference": -0.437, "mean_absolute_difference_as_percent_of_the_mean_size": 15.8, "mean_absolute_difference_in_changes_between_members_as_percent_of_their_mean_size": 20.4}, "HSE06 against r²SCAN+rVV10": {"on_each_member's_sign": {"agree": 3, "disagree": 0}, "on_each_pair's_order": {"agree": 3, "disagree": 0}, "mean_difference": 1.2, "mean_absolute_difference_as_percent_of_the_mean_size": 43.5, "mean_absolute_difference_in_changes_between_members_as_percent_of_their_mean_size": 6.1}, "dielectric-dependent hybrid against r²SCAN+rVV10": {"on_each_member's_sign": {"agree": 3, "disagree": 0}, "on_each_pair's_order": {"agree": 3, "disagree": 0}, "mean_difference": 1.13, "mean_absolute_difference_as_percent_of_the_mean_size": 40.8, "mean_absolute_difference_in_changes_between_members_as_percent_of_their_mean_size": 30.6}}}]}